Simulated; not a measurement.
{"formula": "TaNi2B2", "space_group": "I4/mmm", "property": "relaxed structure and formation energy", "method": {"name": "r²SCAN", "program": "dft", "known_error": "On magnetic metals in our tests, it missed measured formation enthalpies by 0.08 eV per atom and volumes by 2% on average. Its competing phases and elements may have used any of our builds. Put on one zero, their energies agreed within 0.13 meV per atom in nine of ten, but about one magnetic run in fifty ended in another state."}, "notes": ["A learned potential took the relaxation's first steps, and DFT finished it. No distortion of lower symmetry was looked for, except any that an order of spins or orbitals brings, so the crystal may be unstable against one.", "The values with spin–orbit coupling rest on a further run, with no atom moved and the spins started along c. All the others leave it out.", "The hull is built from a list of measured and predicted phases of these elements, in the same method. Most of those were relaxed by a learned potential and then loosely by DFT, which in a few left the potential's cell as it was.", "In our tests the cohesive energies of 22 transition metals missed by 0.4 eV per atom on average, and a compound carries its elements' errors in proportion.", "The states at the Fermi level are averaged over about 0.1 eV.", "The formation energy is relative to bcc Ta, ferromagnetic fcc Ni and α-rhombohedral B.", "Our list of phases has no other structure of this formula, so none was compared."], "caution": "Some of these results are doubtful; see the notes after them.", "structure": {"cell": {"a": 3.317, "c": 8.708}, "sites": [["Ta", "2a", 0, 0, 0], ["Ni", "4d", 0, 0.5, 0.25], ["B", "4e", 0, 0, 0.3993]], "relaxed_in": "r²SCAN", "before_relaxation": {"source": "a calculated one from the Alexandria database", "space_group": "I4/mmm", "cell": {"a": 3.344, "c": 8.755}, "sites": [["Ta", "2a", 0, 0, 0], ["Ni", "4d", 0, 0.5, 0.25], ["B", "4e", 0, 0, 0.3999]]}}, "values": {"formation_energy_eV_per_atom": -0.554, "energy_above_hull_meV_per_atom": 20, "cohesive_energy_eV_per_atom": 6.48, "band_gap_eV": 0.0, "states_at_fermi_level_per_eV_per_atom": 0.41, "unenhanced_sommerfeld_coefficient_mJ_per_K2_per_mol_of_atoms": 0.97, "density_g_per_cm3": 11.09, "volume_Å3_per_atom": 9.58, "magnetic_order": "antiferromagnetic", "kind_of_order_is_decided_in_this_method": false, "net_moment_μB_per_formula_unit": 0.0, "formation_energy_with_spin_orbit_eV_per_atom": -0.551, "band_gap_with_spin_orbit_eV": 0.0, "states_at_fermi_level_with_spin_orbit_per_eV_per_atom": 0.42, "dimensions_of_bonding": 3, "is_polar": false, "nearest_neighbours_Å": {"B–B": 1.75, "Ni–B": 2.11, "Ta–B": 2.5}, "neighbours": {"Ta": "8 B at 2.50 Å, 8 Ni at 2.74 Å and 4 Ta at 3.32 Å", "Ni": "4 B at 2.11 Å, 4 Ni at 2.35 Å and 4 Ta at 2.74 Å [NiB₄ tetrahedron, angles 104 to 112°]", "B": "1 B at 1.75 Å, 4 Ni at 2.11 Å and 4 Ta at 2.50 Å"}, "lowest_mixture_of_other_formulas": [{"formula": "TaNiB2", "space_group": "Pnma", "share_of_atoms": 0.659, "formation_energy_eV_per_atom": -0.674, "structure_is_from": "the Materials Project"}, {"formula": "Ta3Ni20B6", "space_group": "Fm-3m", "share_of_atoms": 0.341, "formation_energy_eV_per_atom": -0.379, "structure_is_from": "the Materials Project"}], "energy_above_that_mixture_meV_per_atom": 20}, "notes_on_the_results": {"notes": ["The relaxed crystal is itself among the listed phases, one from Alexandria.", "The magnetic order is undecided, since the lowest states are too close to rank with confidence. DFT often gives a metal weak moments that the real one lacks, so this one's may not be real."]}, "run_times": {"relaxation_and_ground_state": ["The learned potential PET-OMat, first guess at the structure, which DFT may not use (5 atoms): 10 s on 4 vCPUs (AMD EPYC).", "r²SCAN single point, 12 runs: from 5 s (5 atoms, 200 k-points, spin-polarised) to 19 s (10 atoms, 400 k-points, spin-polarised, light settings) on 4 vCPUs (AMD EPYC), summing to 2.2 min.", "r²SCAN single point, 4 runs (spin-polarised): from 8 s (10 atoms, 400 k-points, light settings) to 13 s (10 atoms, 972 k-points) on 16 vCPUs (AMD EPYC), summing to 43 s.", "r²SCAN relaxation, 2 runs (5 atoms, 6 steps): 14 s (1,944 k-points) and 15 s (864 k-points, spin-polarised) on 4 vCPUs (AMD EPYC).", "r²SCAN relaxation, 2 runs (spin-polarised): 9 s (5 atoms, 1,944 k-points, 4 steps) and 21 s (10 atoms, 972 k-points, 5 steps) on 16 vCPUs (AMD EPYC).", "r²SCAN single point with band energies (10 atoms, 972 k-points, bands at 382 k-points, spin-polarised): 22 s on 16 vCPUs (AMD EPYC).", "r²SCAN single point with density of states (10 atoms, 216 k-points, 1,728-point k-mesh for the density of states, spin-polarised): 14 s on 16 vCPUs (AMD EPYC).", "r²SCAN+SOC single point with density of states (10 atoms, 216 k-points, 1,728-point k-mesh for the density of states): 42 s on 16 vCPUs (AMD EPYC).", "Together these used 52 vCPU-minutes."]}}